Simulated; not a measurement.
{"formula": "AgAlSe2", "space_group": "I-42d", "property": "each d shell's own U and V, and the gap and moments with them", "method": {"name": "linear response for U and V, starting from the crystal as relaxed in r²SCAN", "program": "dft", "settings": {"element": "Ag"}, "run_in": "PBEsol+U+V", "as_run": ["Linear response in the DFT code, in PBEsol, gives this crystal no U. Ag has a full d shell, with every orbital at least 98% filled, and a full shell barely responds to a shift of its levels, so that a U from it would mean nothing."], "in_general": "U, the repulsion within a d shell, and V, that with the ligands' p shells, come from their occupations' response to shifted levels, self-consistently in PBEsol, on the ground state's structure and magnetic order. A U belongs to its functional and orbitals, here the 2+ ions'. Gaps missed measured ones by 0.7 eV on average. A 3d oxide's valence top can be falsely O p, as in LiCoO₂. The DFT code calculates the states, their responses and each U and V. Our own scripts take means, gaps and orbitals' shares from its outputs, and the middle of any V that it gives only as a range."}, "structure": {"cell": {"a": 6, "c": 10.939}, "sites": [["Ag", "4a", 0, 0, 0], ["Al", "4b", 0, 0, 0.5], ["Se", "8d", 0.2876, 0.25, 0.125]], "relaxed_in": "r²SCAN", "starting_structure": "a measured one from the Crystallography Open Database"}, "values": {"mean_U_by_linear_response_in_eV": null, "mean_V_to_the_ligands_by_linear_response_in_eV": null, "band_gap_by_PBEsol+U+V_in_eV": null, "largest_moment_of_an_atom_by_PBEsol+U+V_in_μB": null, "d_share_of_the_valence-band_top_by_PBEsol+U+V_in_%": null}, "notes_on_the_results": {"notes": ["Linear response in the DFT code, in PBEsol, gives this crystal no U. Ag has a full d shell, with every orbital at least 98% filled, and a full shell barely responds to a shift of its levels, so that a U from it would mean nothing."]}, "run_times": {"this_calculation": ["PBEsol+U+V ground state (8 atoms, 2×2×2 k-mesh): 2 s on 16 vCPUs (AMD EPYC)."]}}